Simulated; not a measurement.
{"material": "amorphous P₀.₇Ge₀.₃O₁.₄₃N₀.₆₁ on GaN", "family": "amorphous insulators on GaN and silicon carbide", "design": {"channel": "GaN", "host": "P", "guest": "Ge", "share": 0.3, "nitrogen": 0.3}, "what": "one periodic stack of amorphous P₀.₇Ge₀.₃O₁.₄₃N₀.₆₁ and GaN(0001), with two interfaces", "formula": "Ga120Ge12H18N146O64P28", "method": "Quenched from the melt with the learned potential PET-MAD, and partly relaxed in r²SCAN with the channel's inner planes held. The barriers use this stack's line-up, HSE06 edges for the channel, and dielectric-dependent PBE0 edges for the vibrating glass. The channel is two mirrored halves, whose backs are capped with hydrogen and face each other across a gap.", "check_against_measurements": {"summary": "Barriers for holes were compared with 18 photoemission values from three groups, mostly of simple oxides on GaN. A change of insulator within one group's values was 0.63 eV off, against 1.03 eV for predicting no change, but among the metal oxides alone it was hardly better than predicting no change. Barriers for electrons failed the same check (1.6 eV off, no better than no change), and oxynitrides, the interface's own dipole and the other properties are unchecked.", "properties": {"barrier for holes": {"bar": "missed, with an error in a change of 0.63 eV, where 0.5 was allowed and predicting no change gives 1.03", "least_change_taken_as_resolved": "0.65 eV"}}, "failed": {"barrier for electrons": "an error in a change of 1.63 eV, against a bar of 0.50 and 1.60 for predicting no change"}}, "known_limit": "Against 12 measured cases on GaN and SiC, ten of this method's conduction edges were within about 0.8 eV, as often high as low. MgO's was about 3 eV too low, and that of an oxide of Al and Ti 1.5 eV too high. So a change in the barrier for electrons between insulators was no better than predicting none.", "caveats": ["By our own rule, a cell is partly crystallised if its cations' strongest Bragg peak is over half a perfect crystal's. Glassy ones have 0.15 to 0.4 of it, and some lie between.", "The hybrid's gaps of these glasses can miss those of real films by about 2 eV either way. Silica's is 9.9 eV against a measured 8.9 (Afanas'ev and Stesmans, 2000), and MgO's barriers on GaN are 2.3 eV for holes and 0.1 for electrons, against a measured 1.2 and 2.8 (Supardan and colleagues, 2019)."], "quench_ps": 13.8, "partly_crystallised": false, "strongest_bragg_peak_of_the_cations": 0.189, "barriers_ev": {"electrons": null, "holes": null}, "r2scan_gap_at_one_k_point_ev": 0.061, "largest_force_left_ev_angstrom": 0.517, "structure_from_learned_potential": {"lattice_angstrom": [[9.567, 5.524, 0.0], [-9.567, 5.524, 0.0], [0.0, 0.0, 49.833]], "sites_fractional": [["Ga", 0.0006, 0.51, 0.5703], ["Ga", 0.1589, 0.8211, 0.5653], ["Ga", 0.9998, 0.0005, 0.5606], ["Ga", 0.1766, 0.3359, 0.5646], ["Ga", 0.3331, 0.6655, 0.5572], ["Ga", 0.3251, 0.1592, 0.5656], ["Ga", 0.5097, 0.5016, 0.5633], ["Ga", 0.6712, 0.8302, 0.5628], ["Ga", 0.5037, 0.9984, 0.5641], ["Ga", 0.6728, 0.3306, 0.5671], ["Ga", 0.8413, 0.6673, 0.5637], ["Ga", 0.8367, 0.1656, 0.5642], ["N", 0.1688, 0.6634, 0.5488], ["N", 0.3334, 0.9933, 0.5522], ["N", 0.1677, 0.1668, 0.5494], ["N", 0.3409, 0.5022, 0.5499], ["N", 0.5042, 0.8327, 0.5507], ["N", 0.4987, 0.3268, 0.5521], ["N", 0.6716, 0.6667, 0.5492], ["N", 0.8321, 0.9996, 0.5489], ["N", 0.6686, 0.1648, 0.5516], ["N", 0.8303, 0.4962, 0.5505], ["N", 0.0025, 0.8365, 0.5491], ["N", 0.0056, 0.3369, 0.5537], ["Ga", 0.1643, 0.6658, 0.5107], ["Ga", 0.3325, 0.9985, 0.5124], ["Ga", 0.1674, 0.1669, 0.511], ["Ga", 0.3342, 0.4987, 0.5107], ["Ga", 0.5019, 0.8346, 0.5108], ["Ga", 0.5004, 0.3318, 0.5124], ["Ga", 0.668, 0.6666, 0.511], ["Ga", 0.8334, 0.0004, 0.5106], ["Ga", 0.6676, 0.1678, 0.512], ["Ga", 0.833, 0.4992, 0.5122], ["Ga", 0.9999, 0.833, 0.511], ["Ga", 0.0012, 0.3354, 0.5133], ["N", 0.0, 0.5, 0.4981], ["N", 0.1667, 0.8333, 0.4981], ["N", 0.0, 0.0, 0.4981], ["N", 0.1667, 0.3333, 0.4981], ["N", 0.3333, 0.6667, 0.4981], ["N", 0.3333, 0.1667, 0.4981], ["N", 0.5, 0.5, 0.4981], ["N", 0.6667, 0.8333, 0.4981], ["N", 0.5, 0.0, 0.4981], ["N", 0.6667, 0.3333, 0.4981], ["N", 0.8333, 0.6667, 0.4981], ["N", 0.8333, 0.1667, 0.4981], ["Ga", 0.0, 0.5, 0.4588], ["Ga", 0.1667, 0.8333, 0.4588], ["Ga", 0.0, 0.0, 0.4588], ["Ga", 0.1667, 0.3333, 0.4588], ["Ga", 0.3333, 0.6667, 0.4588], ["Ga", 0.3333, 0.1667, 0.4588], ["Ga", 0.5, 0.5, 0.4588], ["Ga", 0.6667, 0.8333, 0.4588], ["Ga", 0.5, 0.0, 0.4588], ["Ga", 0.6667, 0.3333, 0.4588], ["Ga", 0.8333, 0.6667, 0.4588], ["Ga", 0.8333, 0.1667, 0.4588], ["N", 0.1667, 0.6667, 0.446], ["N", 0.3333, 1.0, 0.446], ["N", 0.1667, 0.1667, 0.446], ["N", 0.3333, 0.5, 0.446], ["N", 0.5, 0.8333, 0.446], ["N", 0.5, 0.3333, 0.446], ["N", 0.6667, 0.6667, 0.446], ["N", 0.8333, 1.0, 0.446], ["N", 0.6667, 0.1667, 0.446], ["N", 0.8333, 0.5, 0.446], ["N", 0.0, 0.8333, 0.446], ["N", 1.0, 0.3333, 0.446], ["Ga", 0.1667, 0.6667, 0.4067], ["Ga", 0.3333, 1.0, 0.4067], ["Ga", 0.1667, 0.1667, 0.4067], ["Ga", 0.3333, 0.5, 0.4067], ["Ga", 0.5, 0.8333, 0.4067], ["Ga", 0.5, 0.3333, 0.4067], ["Ga", 0.6667, 0.6667, 0.4067], ["Ga", 0.8333, 1.0, 0.4067], ["Ga", 0.6667, 0.1667, 0.4067], ["Ga", 0.8333, 0.5, 0.4067], ["Ga", 0.0, 0.8333, 0.4067], ["Ga", 1.0, 0.3333, 0.4067], ["N", 0.0, 0.5, 0.3938], ["N", 0.1667, 0.8333, 0.3938], ["N", 0.0, 0.0, 0.3938], ["N", 0.1667, 0.3333, 0.3938], ["N", 0.3333, 0.6667, 0.3938], ["N", 0.3333, 0.1667, 0.3938], ["N", 0.5, 0.5, 0.3938], ["N", 0.6667, 0.8333, 0.3938], ["N", 0.5, 0.0, 0.3938], ["N", 0.6667, 0.3333, 0.3938], ["N", 0.8333, 0.6667, 0.3938], ["N", 0.8333, 0.1667, 0.3938], ["Ga", 0.0, 0.5, 0.3546], ["Ga", 0.1667, 0.8333, 0.3546], ["Ga", 0.0, 0.0, 0.3546], ["Ga", 0.1667, 0.3333, 0.3546], ["Ga", 0.3333, 0.6667, 0.3546], ["Ga", 0.3333, 0.1667, 0.3546], ["Ga", 0.5, 0.5, 0.3546], ["Ga", 0.6667, 0.8333, 0.3546], ["Ga", 0.5, 0.0, 0.3546], ["Ga", 0.6667, 0.3333, 0.3546], ["Ga", 0.8333, 0.6667, 0.3546], ["Ga", 0.8333, 0.1667, 0.3546], ["N", 0.1667, 0.6667, 0.3417], ["N", 0.3333, 1.0, 0.3417], ["N", 0.1667, 0.1667, 0.3417], ["N", 0.3333, 0.5, 0.3417], ["N", 0.5, 0.8333, 0.3417], ["N", 0.5, 0.3333, 0.3417], ["N", 0.6667, 0.6667, 0.3417], ["N", 0.8333, 1.0, 0.3417], ["N", 0.6667, 0.1667, 0.3417], ["N", 0.8333, 0.5, 0.3417], ["N", 0.0, 0.8333, 0.3417], ["N", 1.0, 0.3333, 0.3417], ["H", 0.3333, 1.0, 0.3213], ["H", 0.1667, 0.1667, 0.3213], ["H", 0.3333, 0.5, 0.3213], ["H", 0.5, 0.8333, 0.3213], ["H", 0.6667, 0.6667, 0.3213], ["H", 0.6667, 0.1667, 0.3213], ["H", 0.8333, 0.5, 0.3213], ["H", 0.0, 0.8333, 0.3213], ["H", 1.0, 0.3333, 0.3213], ["Ga", 0.9967, 0.4968, 0.9998], ["Ga", 0.1621, 0.8271, 1.0], ["Ga", 0.9951, 0.9973, 0.0004], ["Ga", 0.1652, 0.3312, 0.9994], ["Ga", 0.3363, 0.6722, 0.9978], ["Ga", 0.3287, 0.1631, 0.0021], ["Ga", 0.4991, 0.4934, 0.9994], ["Ga", 0.6651, 0.8332, 0.0006], ["Ga", 0.5031, 0.0009, 0.0042], ["Ga", 0.6604, 0.3269, 0.0009], ["Ga", 0.8312, 0.6709, 0.9984], ["Ga", 0.8298, 0.1659, 0.0003], ["N", 0.1649, 0.6616, 0.0126], ["N", 0.3296, 0.995, 0.0128], ["N", 0.1621, 0.1636, 0.0131], ["N", 0.3338, 0.5009, 0.0108], ["N", 0.4995, 0.8312, 0.0142], ["N", 0.4962, 0.3295, 0.0146], ["N", 0.6612, 0.662, 0.0127], ["N", 0.831, 0.0018, 0.0137], ["N", 0.6678, 0.1687, 0.0155], ["N", 0.8288, 0.5001, 0.0112], ["N", 0.9989, 0.8318, 0.0133], ["N", 0.9998, 0.3321, 0.0129], ["Ga", 0.1669, 0.6657, 0.0516], ["Ga", 0.3321, 0.9989, 0.0523], ["Ga", 0.1653, 0.1662, 0.0521], ["Ga", 0.3338, 0.5006, 0.0509], ["Ga", 0.5, 0.8318, 0.0526], ["Ga", 0.5001, 0.3335, 0.0527], ["Ga", 0.666, 0.6657, 0.0516], ["Ga", 0.833, 0.0006, 0.0521], ["Ga", 0.6679, 0.1677, 0.0533], ["Ga", 0.8329, 0.5007, 0.0512], ["Ga", 0.9996, 0.8329, 0.0519], ["Ga", 0.0, 0.3331, 0.0517], ["N", 0.0, 0.5, 0.065], ["N", 0.1667, 0.8333, 0.065], ["N", 0.0, 0.0, 0.065], ["N", 0.1667, 0.3333, 0.065], ["N", 0.3333, 0.6667, 0.065], ["N", 0.3333, 0.1667, 0.065], ["N", 0.5, 0.5, 0.065], ["N", 0.6667, 0.8333, 0.065], ["N", 0.5, 0.0, 0.065], ["N", 0.6667, 0.3333, 0.065], ["N", 0.8333, 0.6667, 0.065], ["N", 0.8333, 0.1667, 0.065], ["Ga", 0.0, 0.5, 0.1042], ["Ga", 0.1667, 0.8333, 0.1042], ["Ga", 0.0, 0.0, 0.1042], ["Ga", 0.1667, 0.3333, 0.1042], ["Ga", 0.3333, 0.6667, 0.1042], ["Ga", 0.3333, 0.1667, 0.1042], ["Ga", 0.5, 0.5, 0.1042], ["Ga", 0.6667, 0.8333, 0.1042], ["Ga", 0.5, 0.0, 0.1042], ["Ga", 0.6667, 0.3333, 0.1042], ["Ga", 0.8333, 0.6667, 0.1042], ["Ga", 0.8333, 0.1667, 0.1042], ["N", 0.1667, 0.6667, 0.1171], ["N", 0.3333, 1.0, 0.1171], ["N", 0.1667, 0.1667, 0.1171], ["N", 0.3333, 0.5, 0.1171], ["N", 0.5, 0.8333, 0.1171], ["N", 0.5, 0.3333, 0.1171], ["N", 0.6667, 0.6667, 0.1171], ["N", 0.8333, 1.0, 0.1171], ["N", 0.6667, 0.1667, 0.1171], ["N", 0.8333, 0.5, 0.1171], ["N", 0.0, 0.8333, 0.1171], ["N", 1.0, 0.3333, 0.1171], ["Ga", 0.1667, 0.6667, 0.1564], ["Ga", 0.3333, 1.0, 0.1564], ["Ga", 0.1667, 0.1667, 0.1564], ["Ga", 0.3333, 0.5, 0.1564], ["Ga", 0.5, 0.8333, 0.1564], ["Ga", 0.5, 0.3333, 0.1564], ["Ga", 0.6667, 0.6667, 0.1564], ["Ga", 0.8333, 1.0, 0.1564], ["Ga", 0.6667, 0.1667, 0.1564], ["Ga", 0.8333, 0.5, 0.1564], ["Ga", 0.0, 0.8333, 0.1564], ["Ga", 1.0, 0.3333, 0.1564], ["N", 0.0, 0.5, 0.1692], ["N", 0.1667, 0.8333, 0.1692], ["N", 0.0, 0.0, 0.1692], ["N", 0.1667, 0.3333, 0.1692], ["N", 0.3333, 0.6667, 0.1692], ["N", 0.3333, 0.1667, 0.1692], ["N", 0.5, 0.5, 0.1692], ["N", 0.6667, 0.8333, 0.1692], ["N", 0.5, 0.0, 0.1692], ["N", 0.6667, 0.3333, 0.1692], ["N", 0.8333, 0.6667, 0.1692], ["N", 0.8333, 0.1667, 0.1692], ["Ga", 0.0, 0.5, 0.2085], ["Ga", 0.1667, 0.8333, 0.2085], ["Ga", 0.0, 0.0, 0.2085], ["Ga", 0.1667, 0.3333, 0.2085], ["Ga", 0.3333, 0.6667, 0.2085], ["Ga", 0.3333, 0.1667, 0.2085], ["Ga", 0.5, 0.5, 0.2085], ["Ga", 0.6667, 0.8333, 0.2085], ["Ga", 0.5, 0.0, 0.2085], ["Ga", 0.6667, 0.3333, 0.2085], ["Ga", 0.8333, 0.6667, 0.2085], ["Ga", 0.8333, 0.1667, 0.2085], ["N", 0.1667, 0.6667, 0.2213], ["N", 0.3333, 1.0, 0.2213], ["N", 0.1667, 0.1667, 0.2213], ["N", 0.3333, 0.5, 0.2213], ["N", 0.5, 0.8333, 0.2213], ["N", 0.5, 0.3333, 0.2213], ["N", 0.6667, 0.6667, 0.2213], ["N", 0.8333, 1.0, 0.2213], ["N", 0.6667, 0.1667, 0.2213], ["N", 0.8333, 0.5, 0.2213], ["N", 0.0, 0.8333, 0.2213], ["N", 1.0, 0.3333, 0.2213], ["H", 0.3333, 1.0, 0.2418], ["H", 0.1667, 0.1667, 0.2418], ["H", 0.3333, 0.5, 0.2418], ["H", 0.5, 0.8333, 0.2418], ["H", 0.6667, 0.6667, 0.2418], ["H", 0.6667, 0.1667, 0.2418], ["H", 0.8333, 0.5, 0.2418], ["H", 0.0, 0.8333, 0.2418], ["H", 1.0, 0.3333, 0.2418], ["N", 0.8185, 0.2385, 0.7975], ["O", 0.7032, 0.2342, 0.8438], ["O", 0.2619, 0.0867, 0.8906], ["P", 0.0272, 0.97, 0.7435], ["P", 0.315, 0.6499, 0.9327], ["Ge", 0.4571, 0.9595, 0.7934], ["P", 0.1593, 0.3462, 0.9327], ["O", 0.5601, 0.0188, 0.969], ["N", 0.0973, 0.755, 0.8278], ["O", 0.8021, 0.008, 0.7771], ["P", 0.4065, 0.7164, 0.7123], ["Ge", 0.9327, 0.6455, 0.8096], ["N", 0.8078, 0.3112, 0.6912], ["Ge", 0.6819, 0.6155, 0.7808], ["N", 0.5472, 0.5375, 0.6008], ["O", 0.5355, 0.9877, 0.6017], ["O", 0.1012, 0.2292, 0.8137], ["P", 0.5062, 0.2147, 0.6295], ["Ge", 0.1672, 0.1286, 0.7968], ["N", 0.4192, 0.2906, 0.6381], ["N", 0.2689, 0.8663, 0.7887], ["O", 0.5905, 0.3452, 0.6945], ["N", 0.2746, 0.3808, 0.6516], ["N", 0.0129, 0.3301, 0.9245], ["N", 0.2886, 0.5008, 0.9286], ["P", 0.9385, 0.6741, 0.7501], ["O", 0.961, 0.9723, 0.9646], ["O", 0.8213, 0.709, 0.963], ["O", 0.3391, 0.2566, 0.786], ["O", 0.8511, 0.0614, 0.8272], ["O", 0.9333, 0.3263, 0.6466], ["O", 0.3256, 0.9313, 0.9339], ["P", 0.7715, 0.0761, 0.7989], ["N", 0.6568, 0.2835, 0.6468], ["Ge", 0.411, 0.9688, 0.6745], ["Ge", 0.8311, 0.3897, 0.6301], ["N", 0.8109, 0.2069, 0.9641], ["O", 0.6959, 0.8454, 0.9646], ["O", 0.4376, 0.7709, 0.9156], ["O", 0.4587, 0.8708, 0.6512], ["N", 0.1702, 0.0147, 0.8208], ["N", 0.981, 0.0018, 0.599], ["P", 0.221, 0.9038, 0.8166], ["P", 0.9145, 0.3458, 0.9442], ["O", 0.02, 0.947, 0.6822], ["Ge", 0.2201, 0.4843, 0.6696], ["N", 0.4744, 0.2831, 0.9213], ["O", 0.0847, 0.0864, 0.7655], ["O", 0.877, 0.469, 0.825], ["P", 0.6681, 0.1817, 0.9484], ["P", 0.1689, 0.8051, 0.9344], ["Ge", 0.4699, 0.9032, 0.9411], ["O", 0.1609, 0.0162, 0.7247], ["N", 0.0342, 0.681, 0.5903], ["O", 0.6171, 0.9975, 0.8104], ["O", 0.1503, 0.1112, 0.6384], ["O", 0.4976, 0.2823, 0.824], ["N", 0.5543, 0.6665, 0.7739], ["N", 0.294, 0.785, 0.6107], ["O", 0.1962, 0.6013, 0.6492], ["P", 0.6772, 0.6771, 0.6148], ["P", 0.6554, 0.2715, 0.6823], ["O", 0.9814, 0.4753, 0.9628], ["O", 0.8263, 0.8592, 0.9223], ["P", 0.4851, 0.2752, 0.7923], ["N", 0.046, 0.8456, 0.631], ["N", 0.8114, 0.6704, 0.6022], ["O", 0.5043, 0.1524, 0.7834], ["P", 0.4077, 0.1864, 0.8975], ["O", 0.9692, 0.6119, 0.7758], ["P", 0.9926, 0.1877, 0.8367], ["O", 0.223, 0.032, 0.5967], ["P", 0.1673, 0.0206, 0.6924], ["P", 0.4739, 0.294, 0.9532], ["Ge", 0.8366, 0.9458, 0.6789], ["O", 0.8274, 0.3701, 0.5956], ["O", 0.9589, 0.3103, 0.8414], ["O", 0.1786, 0.2388, 0.9163], ["O", 0.3764, 0.6093, 0.6188], ["O", 0.5069, 0.4392, 0.9633], ["O", 0.1282, 0.7859, 0.9645], ["P", 0.4246, 0.919, 0.6233], ["P", 0.1001, 0.9903, 0.6163], ["O", 0.045, 0.1649, 0.8627], ["O", 0.5083, 0.8775, 0.7658], ["O", 0.0752, 0.8249, 0.9168], ["O", 0.2444, 0.9369, 0.6862], ["O", 0.071, 0.4043, 0.6896], ["O", 0.2662, 0.3228, 0.5953], ["P", 0.8319, 0.9804, 0.6111], ["N", 0.5976, 0.265, 0.9645], ["N", 0.391, 0.9751, 0.8315], ["O", 0.1812, 0.6689, 0.9261], ["O", 0.9939, 0.6553, 0.7251], ["O", 0.3469, 0.6593, 0.7417], ["O", 0.3342, 0.18, 0.9651], ["O", 0.0139, 0.8402, 0.7595], ["O", 0.78, 0.6302, 0.7509], ["P", 0.5076, 0.7458, 0.7557], ["O", 0.9021, 0.9492, 0.7299], ["O", 0.5959, 0.0764, 0.9247], ["O", 0.3866, 0.8322, 0.7019], ["N", 0.409, 0.0475, 0.6385], ["O", 0.8168, 0.1015, 0.5999], ["O", 0.5627, 0.1046, 0.6884], ["O", 0.9207, 0.1525, 0.6828], ["Ge", 0.0554, 0.0658, 0.8971], ["O", 0.5913, 0.4146, 0.7808], ["P", 0.9582, 0.6982, 0.6157], ["P", 0.2464, 0.6276, 0.6187], ["Ge", 0.5157, 0.1509, 0.8415], ["O", 0.3573, 0.592, 0.6934], ["O", 0.8469, 0.9906, 0.6412], ["P", 0.8271, 0.845, 0.9515], ["O", 0.7773, 0.3211, 0.9291], ["O", 0.9184, 0.5749, 0.6371], ["O", 0.1389, 0.5147, 0.6005], ["O", 0.6669, 0.6752, 0.6444], ["O", 0.5621, 0.7777, 0.7239], ["O", 0.5146, 0.2051, 0.8766], ["N", 0.2631, 0.1808, 0.6848], ["O", 0.155, 0.3078, 0.9633], ["Ge", 0.3832, 0.442, 0.6188], ["P", 0.8341, 0.316, 0.8244], ["N", 0.6973, 0.8294, 0.6014], ["P", 0.276, 0.2332, 0.6553], ["P", 0.9221, 0.2884, 0.6778], ["N", 0.3719, 0.7282, 0.9619], ["N", 0.7849, 0.6695, 0.8107], ["O", 0.5373, 0.2342, 0.5997]]}, "structure_after_r2scan": {"lattice_angstrom": [[9.567, 5.524, 0.0], [-9.567, 5.524, 0.0], [0.0, 0.0, 49.833]], "sites_fractional": [["Ga", 0.9987, 0.5078, 0.5695], ["Ga", 0.1602, 0.8257, 0.5641], ["Ga", 0.9989, 0.0032, 0.5607], ["Ga", 0.1752, 0.3366, 0.5634], ["Ga", 0.3334, 0.6675, 0.5575], ["Ga", 0.3262, 0.1627, 0.565], ["Ga", 0.5072, 0.5029, 0.5622], ["Ga", 0.6705, 0.8332, 0.5621], ["Ga", 0.5021, 0.0001, 0.5634], ["Ga", 0.6708, 0.3319, 0.5666], ["Ga", 0.8363, 0.6708, 0.5618], ["Ga", 0.8348, 0.1661, 0.5638], ["N", 0.1674, 0.6646, 0.5491], ["N", 0.3331, 0.9963, 0.5518], ["N", 0.1669, 0.1673, 0.5491], ["N", 0.3395, 0.5041, 0.5494], ["N", 0.5035, 0.8346, 0.5505], ["N", 0.4994, 0.33, 0.5516], ["N", 0.6697, 0.6693, 0.5486], ["N", 0.8318, 0.0011, 0.5487], ["N", 0.6681, 0.1668, 0.5515], ["N", 0.8311, 0.501, 0.5504], ["N", 0.0017, 0.8382, 0.5491], ["N", 0.0035, 0.3368, 0.5533], ["Ga", 0.1645, 0.6658, 0.5107], ["Ga", 0.3327, 0.9993, 0.5119], ["Ga", 0.1673, 0.1669, 0.5107], ["Ga", 0.334, 0.4993, 0.5103], ["Ga", 0.5015, 0.8346, 0.5105], ["Ga", 0.5004, 0.3322, 0.512], ["Ga", 0.6676, 0.667, 0.5103], ["Ga", 0.8334, 0.0006, 0.5104], ["Ga", 0.6674, 0.1678, 0.5117], ["Ga", 0.8333, 0.4996, 0.5117], ["Ga", 0.0001, 0.8336, 0.5105], ["Ga", 0.0007, 0.3349, 0.5128], ["N", 0.0, 0.5, 0.4981], ["N", 0.1667, 0.8333, 0.4981], ["N", 0.0, 0.0, 0.4981], ["N", 0.1667, 0.3333, 0.4981], ["N", 0.3333, 0.6667, 0.4981], ["N", 0.3333, 0.1667, 0.4981], ["N", 0.5, 0.5, 0.4981], ["N", 0.6667, 0.8333, 0.4981], ["N", 0.5, 0.0, 0.4981], ["N", 0.6667, 0.3333, 0.4981], ["N", 0.8333, 0.6667, 0.4981], ["N", 0.8333, 0.1667, 0.4981], ["Ga", 0.0, 0.5, 0.4588], ["Ga", 0.1667, 0.8333, 0.4588], ["Ga", 0.0, 0.0, 0.4588], ["Ga", 0.1667, 0.3333, 0.4588], ["Ga", 0.3333, 0.6667, 0.4588], ["Ga", 0.3333, 0.1667, 0.4588], ["Ga", 0.5, 0.5, 0.4588], ["Ga", 0.6667, 0.8333, 0.4588], ["Ga", 0.5, 0.0, 0.4588], ["Ga", 0.6667, 0.3333, 0.4588], ["Ga", 0.8333, 0.6667, 0.4588], ["Ga", 0.8333, 0.1667, 0.4588], ["N", 0.1667, 0.6667, 0.446], ["N", 0.3333, 1.0, 0.446], ["N", 0.1667, 0.1667, 0.446], ["N", 0.3333, 0.5, 0.446], ["N", 0.5, 0.8333, 0.446], ["N", 0.5, 0.3333, 0.446], ["N", 0.6667, 0.6667, 0.446], ["N", 0.8333, 1.0, 0.446], ["N", 0.6667, 0.1667, 0.446], ["N", 0.8333, 0.5, 0.446], ["N", 0.0, 0.8333, 0.446], ["N", 1.0, 0.3333, 0.446], ["Ga", 0.1667, 0.6667, 0.4067], ["Ga", 0.3333, 1.0, 0.4067], ["Ga", 0.1667, 0.1667, 0.4067], ["Ga", 0.3333, 0.5, 0.4067], ["Ga", 0.5, 0.8333, 0.4067], ["Ga", 0.5, 0.3333, 0.4067], ["Ga", 0.6667, 0.6667, 0.4067], ["Ga", 0.8333, 1.0, 0.4067], ["Ga", 0.6667, 0.1667, 0.4067], ["Ga", 0.8333, 0.5, 0.4067], ["Ga", 0.0, 0.8333, 0.4067], ["Ga", 1.0, 0.3333, 0.4067], ["N", 0.0, 0.5, 0.3938], ["N", 0.1667, 0.8333, 0.3938], ["N", 0.0, 0.0, 0.3938], ["N", 0.1667, 0.3333, 0.3938], ["N", 0.3333, 0.6667, 0.3938], ["N", 0.3333, 0.1667, 0.3938], ["N", 0.5, 0.5, 0.3938], ["N", 0.6667, 0.8333, 0.3938], ["N", 0.5, 0.0, 0.3938], ["N", 0.6667, 0.3333, 0.3938], ["N", 0.8333, 0.6667, 0.3938], ["N", 0.8333, 0.1667, 0.3938], ["Ga", 0.0, 0.5, 0.3546], ["Ga", 0.1667, 0.8333, 0.3546], ["Ga", 0.0, 0.0, 0.3546], ["Ga", 0.1667, 0.3333, 0.3546], ["Ga", 0.3333, 0.6667, 0.3546], ["Ga", 0.3333, 0.1667, 0.3546], ["Ga", 0.5, 0.5, 0.3546], ["Ga", 0.6667, 0.8333, 0.3546], ["Ga", 0.5, 0.0, 0.3546], ["Ga", 0.6667, 0.3333, 0.3546], ["Ga", 0.8333, 0.6667, 0.3546], ["Ga", 0.8333, 0.1667, 0.3546], ["N", 0.1667, 0.6667, 0.3417], ["N", 0.3333, 1.0, 0.3417], ["N", 0.1667, 0.1667, 0.3417], ["N", 0.3333, 0.5, 0.3417], ["N", 0.5, 0.8333, 0.3417], ["N", 0.5, 0.3333, 0.3417], ["N", 0.6667, 0.6667, 0.3417], ["N", 0.8333, 1.0, 0.3417], ["N", 0.6667, 0.1667, 0.3417], ["N", 0.8333, 0.5, 0.3417], ["N", 0.0, 0.8333, 0.3417], ["N", 1.0, 0.3333, 0.3417], ["H", 0.3333, 1.0, 0.3213], ["H", 0.1667, 0.1667, 0.3213], ["H", 0.3333, 0.5, 0.3213], ["H", 0.5, 0.8333, 0.3213], ["H", 0.6667, 0.6667, 0.3213], ["H", 0.6667, 0.1667, 0.3213], ["H", 0.8333, 0.5, 0.3213], ["H", 0.0, 0.8333, 0.3213], ["H", 1.0, 0.3333, 0.3213], ["Ga", 0.9974, 0.497, 0.999], ["Ga", 0.1622, 0.8282, 0.0005], ["Ga", 0.9984, 0.0003, 0.0012], ["Ga", 0.1672, 0.3345, 0.0], ["Ga", 0.3365, 0.6718, 0.997], ["Ga", 0.331, 0.1654, 0.0012], ["Ga", 0.4998, 0.4938, 0.9992], ["Ga", 0.6665, 0.8344, 0.0002], ["Ga", 0.5041, 0.0019, 0.004], ["Ga", 0.6604, 0.3269, 0.0006], ["Ga", 0.8323, 0.6716, 0.9984], ["Ga", 0.8309, 0.167, 0.0005], ["N", 0.1655, 0.6622, 0.012], ["N", 0.3307, 0.9967, 0.0122], ["N", 0.1652, 0.1666, 0.0128], ["N", 0.3363, 0.5033, 0.0111], ["N", 0.5001, 0.8316, 0.0134], ["N", 0.4974, 0.3303, 0.0143], ["N", 0.663, 0.6639, 0.0122], ["N", 0.8321, 0.0021, 0.0135], ["N", 0.6686, 0.1693, 0.0153], ["N", 0.8301, 0.5009, 0.0106], ["N", 0.9992, 0.833, 0.0134], ["N", 0.0002, 0.3331, 0.0128], ["Ga", 0.1669, 0.6654, 0.0515], ["Ga", 0.3323, 0.9994, 0.0522], ["Ga", 0.1662, 0.1668, 0.0521], ["Ga", 0.3345, 0.5013, 0.0511], ["Ga", 0.4999, 0.8317, 0.0523], ["Ga", 0.5001, 0.3336, 0.0527], ["Ga", 0.666, 0.666, 0.0515], ["Ga", 0.8328, 0.0005, 0.0523], ["Ga", 0.6678, 0.1678, 0.0533], ["Ga", 0.833, 0.5006, 0.0511], ["Ga", 0.9995, 0.8328, 0.0522], ["Ga", 1.0, 0.3333, 0.0519], ["N", 0.0, 0.5, 0.065], ["N", 0.1667, 0.8333, 0.065], ["N", 0.0, 0.0, 0.065], ["N", 0.1667, 0.3333, 0.065], ["N", 0.3333, 0.6667, 0.065], ["N", 0.3333, 0.1667, 0.065], ["N", 0.5, 0.5, 0.065], ["N", 0.6667, 0.8333, 0.065], ["N", 0.5, 0.0, 0.065], ["N", 0.6667, 0.3333, 0.065], ["N", 0.8333, 0.6667, 0.065], ["N", 0.8333, 0.1667, 0.065], ["Ga", 0.0, 0.5, 0.1042], ["Ga", 0.1667, 0.8333, 0.1042], ["Ga", 0.0, 0.0, 0.1042], ["Ga", 0.1667, 0.3333, 0.1042], ["Ga", 0.3333, 0.6667, 0.1042], ["Ga", 0.3333, 0.1667, 0.1042], ["Ga", 0.5, 0.5, 0.1042], ["Ga", 0.6667, 0.8333, 0.1042], ["Ga", 0.5, 0.0, 0.1042], ["Ga", 0.6667, 0.3333, 0.1042], ["Ga", 0.8333, 0.6667, 0.1042], ["Ga", 0.8333, 0.1667, 0.1042], ["N", 0.1667, 0.6667, 0.1171], ["N", 0.3333, 1.0, 0.1171], ["N", 0.1667, 0.1667, 0.1171], ["N", 0.3333, 0.5, 0.1171], ["N", 0.5, 0.8333, 0.1171], ["N", 0.5, 0.3333, 0.1171], ["N", 0.6667, 0.6667, 0.1171], ["N", 0.8333, 1.0, 0.1171], ["N", 0.6667, 0.1667, 0.1171], ["N", 0.8333, 0.5, 0.1171], ["N", 0.0, 0.8333, 0.1171], ["N", 1.0, 0.3333, 0.1171], ["Ga", 0.1667, 0.6667, 0.1564], ["Ga", 0.3333, 1.0, 0.1564], ["Ga", 0.1667, 0.1667, 0.1564], ["Ga", 0.3333, 0.5, 0.1564], ["Ga", 0.5, 0.8333, 0.1564], ["Ga", 0.5, 0.3333, 0.1564], ["Ga", 0.6667, 0.6667, 0.1564], ["Ga", 0.8333, 1.0, 0.1564], ["Ga", 0.6667, 0.1667, 0.1564], ["Ga", 0.8333, 0.5, 0.1564], ["Ga", 0.0, 0.8333, 0.1564], ["Ga", 1.0, 0.3333, 0.1564], ["N", 0.0, 0.5, 0.1692], ["N", 0.1667, 0.8333, 0.1692], ["N", 0.0, 0.0, 0.1692], ["N", 0.1667, 0.3333, 0.1692], ["N", 0.3333, 0.6667, 0.1692], ["N", 0.3333, 0.1667, 0.1692], ["N", 0.5, 0.5, 0.1692], ["N", 0.6667, 0.8333, 0.1692], ["N", 0.5, 0.0, 0.1692], ["N", 0.6667, 0.3333, 0.1692], ["N", 0.8333, 0.6667, 0.1692], ["N", 0.8333, 0.1667, 0.1692], ["Ga", 0.0, 0.5, 0.2085], ["Ga", 0.1667, 0.8333, 0.2085], ["Ga", 0.0, 0.0, 0.2085], ["Ga", 0.1667, 0.3333, 0.2085], ["Ga", 0.3333, 0.6667, 0.2085], ["Ga", 0.3333, 0.1667, 0.2085], ["Ga", 0.5, 0.5, 0.2085], ["Ga", 0.6667, 0.8333, 0.2085], ["Ga", 0.5, 0.0, 0.2085], ["Ga", 0.6667, 0.3333, 0.2085], ["Ga", 0.8333, 0.6667, 0.2085], ["Ga", 0.8333, 0.1667, 0.2085], ["N", 0.1667, 0.6667, 0.2213], ["N", 0.3333, 1.0, 0.2213], ["N", 0.1667, 0.1667, 0.2213], ["N", 0.3333, 0.5, 0.2213], ["N", 0.5, 0.8333, 0.2213], ["N", 0.5, 0.3333, 0.2213], ["N", 0.6667, 0.6667, 0.2213], ["N", 0.8333, 1.0, 0.2213], ["N", 0.6667, 0.1667, 0.2213], ["N", 0.8333, 0.5, 0.2213], ["N", 0.0, 0.8333, 0.2213], ["N", 1.0, 0.3333, 0.2213], ["H", 0.3333, 1.0, 0.2418], ["H", 0.1667, 0.1667, 0.2418], ["H", 0.3333, 0.5, 0.2418], ["H", 0.5, 0.8333, 0.2418], ["H", 0.6667, 0.6667, 0.2418], ["H", 0.6667, 0.1667, 0.2418], ["H", 0.8333, 0.5, 0.2418], ["H", 0.0, 0.8333, 0.2418], ["H", 1.0, 0.3333, 0.2418], ["N", 0.8301, 0.3074, 0.7928], ["O", 0.7126, 0.2844, 0.8406], ["O", 0.2837, 0.0807, 0.8912], ["P", 0.0335, 0.0169, 0.7431], ["P", 0.3082, 0.6548, 0.931], ["Ge", 0.4648, 0.0088, 0.7903], ["P", 0.1643, 0.3478, 0.9325], ["O", 0.5597, 0.0193, 0.9684], ["N", 0.1185, 0.8044, 0.8222], ["O", 0.7901, 0.0841, 0.7648], ["P", 0.4013, 0.7276, 0.7119], ["Ge", 0.9448, 0.6859, 0.8069], ["N", 0.8057, 0.3201, 0.69], ["Ge", 0.687, 0.6451, 0.7778], ["N", 0.5466, 0.5417, 0.5998], ["O", 0.5251, 0.9841, 0.601], ["O", 0.1197, 0.292, 0.81], ["P", 0.5014, 0.2184, 0.6289], ["Ge", 0.1816, 0.1909, 0.7938], ["N", 0.4153, 0.2959, 0.637], ["N", 0.2732, 0.9284, 0.7835], ["O", 0.5695, 0.3252, 0.6932], ["N", 0.2729, 0.3925, 0.6497], ["N", 0.012, 0.3214, 0.9242], ["N", 0.275, 0.5068, 0.9228], ["P", 0.9495, 0.7274, 0.7484], ["O", 0.9714, 0.9837, 0.9646], ["O", 0.8298, 0.7192, 0.9626], ["O", 0.351, 0.304, 0.78], ["O", 0.8674, 0.1129, 0.8137], ["O", 0.9339, 0.335, 0.6459], ["O", 0.325, 0.9392, 0.9354], ["P", 0.7815, 0.1441, 0.7902], ["N", 0.6524, 0.2848, 0.6458], ["Ge", 0.4054, 0.9717, 0.674], ["Ge", 0.8262, 0.3927, 0.6299], ["N", 0.8109, 0.2023, 0.9636], ["O", 0.7033, 0.8539, 0.9634], ["O", 0.4295, 0.7775, 0.9139], ["O", 0.4449, 0.8676, 0.6497], ["N", 0.1819, 0.0693, 0.8158], ["N", 0.978, 0.0084, 0.5993], ["P", 0.2329, 0.9612, 0.8134], ["P", 0.9141, 0.3395, 0.944], ["O", 0.0237, 0.9631, 0.682], ["Ge", 0.2242, 0.4958, 0.6697], ["N", 0.4869, 0.3007, 0.9202], ["O", 0.0861, 0.138, 0.7634], ["O", 0.9008, 0.5221, 0.8242], ["P", 0.6679, 0.1799, 0.9483], ["P", 0.1708, 0.8172, 0.9355], ["Ge", 0.4675, 0.9057, 0.9406], ["O", 0.1652, 0.0465, 0.7251], ["N", 0.0335, 0.6865, 0.5909], ["O", 0.6315, 0.0631, 0.8041], ["O", 0.1497, 0.1202, 0.6379], ["O", 0.5079, 0.3229, 0.8178], ["N", 0.5583, 0.6941, 0.7722], ["N", 0.2802, 0.7867, 0.6088], ["O", 0.2007, 0.6088, 0.6481], ["P", 0.6744, 0.6786, 0.6143], ["P", 0.6494, 0.2661, 0.6813], ["O", 0.9823, 0.472, 0.9617], ["O", 0.8495, 0.8777, 0.9225], ["P", 0.4934, 0.3139, 0.7865], ["N", 0.0427, 0.8529, 0.6308], ["N", 0.8158, 0.6819, 0.6008], ["O", 0.5035, 0.1877, 0.7763], ["P", 0.4166, 0.209, 0.8959], ["O", 0.9822, 0.6586, 0.7726], ["P", 0.9952, 0.2218, 0.8313], ["O", 0.2175, 0.0342, 0.5961], ["P", 0.1707, 0.0425, 0.693], ["P", 0.4808, 0.3011, 0.9523], ["Ge", 0.8493, 0.968, 0.6839], ["O", 0.8231, 0.376, 0.5953], ["O", 0.9608, 0.3436, 0.8379], ["O", 0.1884, 0.2385, 0.9197], ["O", 0.3692, 0.6143, 0.6136], ["O", 0.5138, 0.4456, 0.9629], ["O", 0.1205, 0.7894, 0.9645], ["P", 0.4137, 0.9203, 0.6226], ["P", 0.0995, 0.9999, 0.6162], ["O", 0.0218, 0.1629, 0.855], ["O", 0.4906, 0.8926, 0.7657], ["O", 0.0802, 0.8479, 0.9178], ["O", 0.2494, 0.9621, 0.687], ["O", 0.0715, 0.4211, 0.6888], ["O", 0.2661, 0.3265, 0.594], ["P", 0.8286, 0.9852, 0.6122], ["N", 0.6017, 0.2681, 0.9637], ["N", 0.402, 0.0262, 0.8265], ["O", 0.1753, 0.6823, 0.9248], ["O", 0.0141, 0.7289, 0.7229], ["O", 0.3435, 0.6724, 0.7411], ["O", 0.3403, 0.1868, 0.964], ["O", 0.0075, 0.8876, 0.7604], ["O", 0.7893, 0.6739, 0.7476], ["P", 0.5041, 0.7704, 0.7553], ["O", 0.9142, 0.9987, 0.727], ["O", 0.5944, 0.0754, 0.9241], ["O", 0.3672, 0.8316, 0.7], ["N", 0.4026, 0.0503, 0.6378], ["O", 0.8092, 0.1012, 0.5997], ["O", 0.5704, 0.0986, 0.6855], ["O", 0.9318, 0.17, 0.6818], ["Ge", 0.036, 0.0019, 0.9051], ["O", 0.605, 0.4497, 0.7745], ["P", 0.9548, 0.7048, 0.6167], ["P", 0.2382, 0.6292, 0.6173], ["Ge", 0.5263, 0.2013, 0.8387], ["O", 0.362, 0.6035, 0.693], ["O", 0.8373, 0.99, 0.642], ["P", 0.8368, 0.8557, 0.9526], ["O", 0.7796, 0.316, 0.9283], ["O", 0.9119, 0.5803, 0.6372], ["O", 0.1236, 0.5142, 0.6006], ["O", 0.6675, 0.6742, 0.6437], ["O", 0.5576, 0.8032, 0.723], ["O", 0.5118, 0.2675, 0.871], ["N", 0.2581, 0.2016, 0.6845], ["O", 0.1751, 0.3449, 0.9637], ["Ge", 0.3807, 0.4476, 0.6174], ["P", 0.8465, 0.3655, 0.8219], ["N", 0.6992, 0.8314, 0.6008], ["P", 0.2755, 0.2461, 0.6546], ["P", 0.9243, 0.3017, 0.6773], ["N", 0.3684, 0.727, 0.9603], ["N", 0.7886, 0.6961, 0.808], ["O", 0.5305, 0.2348, 0.5989]]}, "definitions": "The barrier for holes is the channel's valence edge less the insulator's, and that for electrons is the insulator's conduction edge less the channel's. By our own rule, the glass's valence edge passes over one filled level for every 20 anions, which in oxides usually puts it 0.2 to 0.7 eV under the highest, and with nitrogen can put it further. Its conduction edge passes over up to as many empty levels that are spread over fewer than ten atoms.", "notes_on_the_results": {"why_null": "Most of this design's stacks have no gap, so charge can cross their interfaces and pin the line-up. The mean barriers are left null, as are those of each stack with no gap."}, "run_times": ["r²SCAN and HSE06 on the channel's crystal (4 atoms): 11 s on 16 vCPUs (Intel Xeon).", "melt, quench and vibrations of the glass with PET-MAD, 6 runs (113 atoms): 1,249 to 2,688 s each on 4 vCPUs (AMD EPYC, Intel Xeon).", "r²SCAN relaxation of the glass in the DFT code, 5 runs (113 atoms): 435 to 927 s each on 16 vCPUs (Intel Xeon).", "levels of the glass in the DFT code, once with HSE06 and twice with dielectric-dependent PBE0, 5 runs (113 atoms): 365 to 473 s each on 16 vCPUs (Intel Xeon).", "r²SCAN relaxation of the glass in the DFT code, with no result: 981 s on 16 vCPUs (Intel Xeon).", "melt and quench of the insulator on the channel with PET-MAD, 10 runs (298 atoms): 771 to 2,340 s each on 16 vCPUs (AMD EPYC, Intel Xeon).", "r²SCAN relaxation of the stack in the DFT code, 10 runs (388 atoms): 899 to 1,591 s each on 16 vCPUs (Intel Xeon)."]}